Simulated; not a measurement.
{"step": "Mo((CH3)3CN)2(N(CH3)2)2* → Mo((CH3)3CN)(N(CH3)2)2* + (CH3)3CN*", "covered_by": "(CH3)3CN*, 4 in the cell, or 2.3 a nm²", "face": "Mo(110)", "about": "Part of a network of reactions for the thermal atomic layer deposition of Mo on itself. The slab was cut from the crystal at rev-vdW-DF2's lattice (a = 3.149 Å), and is 6.7 Å thick, with its lowest 50% of atoms held. In rev-vdW-DF2's tests of this slab with Cl, CO and an adatom, a finer k-mesh than the energies' moved an energy of adsorption by up to 0.03 eV (1.5%), a wider cell (where the site was the same) by 0.02 eV (0.8%), and more held layers by 0.02 eV (0.9%), where the percentages are of those energies' mean size. ", "method": "Plane-wave PAW DFT in our DFT code. rev-vdW-DF2 made the structures and vibrations, from starts that learned potentials proposed, and r²SCAN+rVV10, optB88-vdW and RPBE are single points on those structures. optB88-vdW is close kin to rev-vdW-DF2, so their agreement shows little. RPBE has no dispersion, so it binds large fragments too weakly, to the slab and to each other. A star marks what is adsorbed. Energies are electronic, with no zero-point energy unless they say so. PET-MAD ran with D3 dispersion. The slab is Mo100, with its lowest 50 atoms held, in a cell of 1.75 nm² by 27.5 Å, with a dipole correction. Its k-mesh is 2×2 shifted for structures and 3×3 for energies, which are extrapolated from a Gaussian smearing of 0.2 eV. Each energy had a search for lower electronic states. rev-vdW-DF2's also tested for a magnet, and the other methods have spin only where it found one. In a bond or a structure the slab's atoms are marked (s) and the layer's (l), and z is from the slab's highest atom under the layer alone. Atoms count as bonded within 1.22 times the sum of their covalent radii plus 0.1 Å, and hollows of different stacking aren't told apart. Wavenumbers are with the slab held still, so by the reduced mass the stretch of a bond to one of its atoms is too low, by up to about half where that atom is much the lighter. The layer is held still too, so the stretch of a heavy atom's bond to one of its light atoms can be several times too low. The layer's copies are spectators, and whatever the equation names is added to them. Every structure has that same count, which stay whole on the slab but are arranged anew, and its energy is taken against the layer alone, as its own search arranged it, which needn't be the lowest way. What is added can squeeze the spectators into the rest of a small cell, which can cost more than on a wide face at this coverage. Only a metal atom that is added, bare or in a complex, may bond to spectators, and not if one of its ligands is their like. Any other bond to one counts as another species, and so as another step. Whether such a layer would form, or last at a process's temperature, isn't tested here. Each reactant and product is at its lowest found, in a cell of its own with the whole layer. But Mo((CH3)3CN)2(N(CH3)2)2* was sought by landing the free molecule, so a lower form may lie behind a barrier. A path may pass through such a form, and the values still count from the given one.", "the_layer_alone_in_rev-vdW-DF2": {"copies_by_their_bonds": {"N to 3 Mo": 4}}, "search": "The learned potential PET-MAD began 18 scans and 40 guesses with the bonds half made, tried tops in 64 further arrangements of the spectators, and refined the lowest. DFT tried 2 of its lowest paths, and a lower one may exist. Moves between sites, of the spectators too, are taken to be faster than the step.", "known_errors": ["Against 15 barriers of small molecules on Ru, Rh, Ir and NiAl, derived from measurements (three are those of functionals that match molecular beams, one of them RPBE), the mean absolute error was 0.41 eV (46% of the mean size) in rev-vdW-DF2, 0.50 (55%) in r²SCAN+rVV10, 0.35 (39%) in optB88-vdW and 0.16 (18%) in RPBE. On average rev-vdW-DF2 put the 7 from the gas 0.56 eV (77%) too low, the 5 splittings on the surface 0.29 eV (31%) too low and the 3 recombinations 0.28 eV (22%) too high. In rev-vdW-DF2, 29 differences between them of over 0.2 eV (0.87 on average) were 58% off, and 86% had the right sign. So rev-vdW-DF2 missed our pass mark (0.2 eV and 25%, with differences under 50% off and 85% right in sign). RPBE met it. Trends between faces are barely tested. No measured case had a halogen, a precursor or a large ligand, or was on Mo or a silicide.", "In all 26 whole reactions that were checked against tabulated enthalpies (of metal halides, carbonyls and RuO₄), all four methods put the way from the gaseous precursor to the film too far uphill, by a mean 1.6 to 1.9 eV a molecule (47% to 57% of the mean size). Their spread doesn't show this error, and how it's shared among the steps is unknown.", "That check is of clean faces. Among spectators only two values were checked, water's binding among O on Ru and CO's barrier to burning among O on Rh (with 0.44 of a layer, against the measured 0.5), and the mean absolute error was 0.18 eV (20% of the mean size) in rev-vdW-DF2, 0.33 (37%) in r²SCAN+rVV10, 0.18 (21%) in optB88-vdW and 0.27 (30%) in RPBE. These are too few for a pass.", "A lower arrangement may exist. A fragment that is no step's reactant has seldom had such a start.", "Of 161 random states and tops on covered faces, a search twice as long from another seed found one lower by over 0.1 eV for 29 (18%), by 1.12 eV at most, and only a higher one for 25. It found one for 1 of the 2 that had none.", "In 14 random cases with no spin in the narrower cells, VASP's r²SCAN+rVV10 gave the saddles' heights over their two ends within 0.008 eV of this program's on average (1.0% of their mean size), and 0.04 eV at worst."], "outcome": "The top is a saddle that was converged on DFT's forces, with a negative curvature along its mode. DFT relaxations from its two sides gave the structures before and after it. Those could stop at 0.05 eV/Å, so either may be a shelf and no true minimum.", "top_above_the_reactants_eV": {"covered": {"rev-vdW-DF2": 0.97, "r²SCAN+rVV10": 0.89, "optB88-vdW": 1.02, "RPBE": 1.38, "range": "0.49 eV, 46% of their mean size (0.13 eV without RPBE)"}, "clean": {"rev-vdW-DF2": 0.46, "r²SCAN+rVV10": 0.46, "optB88-vdW": 0.44, "RPBE": 0.21}}, "top_above_the_free_molecule_eV": {"covered": {"rev-vdW-DF2": -0.81, "r²SCAN+rVV10": -1.44, "optB88-vdW": -0.94, "RPBE": 5.0, "range": "6.44 eV, 315% of their mean size (0.63 eV without RPBE)", "signs": "differ, but only by RPBE's"}, "clean": {"rev-vdW-DF2": -4.22, "r²SCAN+rVV10": -4.81, "optB88-vdW": -4.24, "RPBE": -0.22}}, "rise_of_the_top_from_the_clean_face_eV": {"rev-vdW-DF2": 3.41, "r²SCAN+rVV10": 3.37, "optB88-vdW": 3.3, "RPBE": 5.23, "range": "1.93 eV, 50% of their mean size (0.11 eV without RPBE)", "signs": "agree"}, "entrance": {"about": "A rough estimate of what it costs to get through the layer. PET-MAD pressed the molecule through the layer onto the slab and lifted it off in several ways, and DFT relaxed only the highest point of the lowest one or two, with the height of its centre held and springs that keep its bonds from stretching far, which can raise it. A point whose layer then moved by over 0.8 Å is passed over, so the easiest way in may be lower. It lay 2.1 Å from the slab. That is no saddle, it includes any rearranging of the layer, and the factor has no entropy. In rev-vdW-DF2 it takes 0.8 eV/Å to hold it there, so it's on a steep slope, and the top lies elsewhere. The layer moved by up to 0.5 Å in that relaxation, so a point further in may lie higher.", "above_the_free_molecule_eV": {"r²SCAN+rVV10": 0.1, "optB88-vdW": 0.39, "RPBE": 5.86, "signs": "agree"}, "°C": [200, 300, 400], "log10_Boltzmann_factor": {"rev-vdW-DF2": [-6.2, -5.1, -4.3], "r²SCAN+rVV10": [-1.1, -0.9, -0.7], "optB88-vdW": [-4.1, -3.4, -2.9], "RPBE": [-62.4, -51.5, -43.9], "range": [61.3, 50.6, 43.2], "range_without_RPBE": [5.1, 4.2, 3.6]}}, "rates": {"about": "By transition-state theory, at kT/h over the highest in free energy of the top and the two sides, with no tunnelling, diffusion or count of equivalent paths. Where two fragments meet, a constant is per site, and is to be multiplied by both coverages. The adsorbate's atoms vibrate harmonically on a rigid slab, with imaginary modes and those under 50 cm⁻¹ raised to that, which understates the entropy of what is loosely bound. They leave out the layer's own vibrations and the entropy of its arrangements. The products apart have no energy here, so no rise to them is counted.", "°C": [200, 300, 400], "forward": {"rev-vdW-DF2_zero_point_change_to_the_top_eV": 0.0, "rev-vdW-DF2_prefactor_over_the_top_at_300_°C_per_s": "4.0e+12", "log10_rate_constant_per_s": {"rev-vdW-DF2": [2.2, 4.1, 5.4], "r²SCAN+rVV10": [3.1, 4.8, 6.0], "optB88-vdW": [1.7, 3.6, 5.0], "RPBE": [-2.2, 0.4, 2.3], "range": [5.3, 4.4, 3.7], "range_without_RPBE": [1.4, 1.2, 1.0]}}, "from_the_gas": {"about": "Of an ideal gas that is trapped at every collision, and then either leaves or takes this step, on 15 sites a nm². It assumes a free way to where the path begins, which may be a ready hole in the layer, so the real chance may be orders of magnitude lower, as by the entrance's factor.", "collisions_per_site_and_s_at_10_Pa": [4500.0, 4100.0, 3700.0], "log10_chance_per_collision_if_the_way_in_is_free": {"rev-vdW-DF2": [-3.7, -5.2, -6.2], "r²SCAN+rVV10": [0.0, -0.2, -1.5], "optB88-vdW": [-2.4, -4.0, -5.2], "RPBE": [-65.7, -56.3, -49.7], "range": [65.7, 56.1, 48.2], "range_without_RPBE": [3.7, 5.0, 4.7]}}}, "in_rev-vdW-DF2": {"apart": {"Mo((CH3)3CN)2(N(CH3)2)2*": "Mo to 3 Mo; N to 1 Mo (×3); H to 1 Mo"}, "along_the_path": {"before": {"eV_against_the_top_on_the_structures_mesh": -0.84, "parting_Mo1–N29_Å": 2.02, "bonded": "Mo to 4 Mo; N to 1 Mo (×3); C to 1 Mo"}, "top": {"eV_against_the_top_on_the_structures_mesh": 0.0, "parting_Mo1–N29_Å": 3.43, "bonded": "Mo to 4 Mo; N to 1 Mo (×3)"}, "after": {"eV_against_the_top_on_the_structures_mesh": -0.53, "parting_Mo1–N29_Å": 4.08, "bonded": "Mo to 4 Mo; N to 3 Mo; N to 1 Mo (×2)"}}, "at_the_top": {"bonds_to_the_slab_Å": {"Mo1–Mo(s)": [2.8, 2.81, 2.86, 3.31], "N29–Mo(s)": [1.85], "N34–Mo(s)": [2.22], "N43–Mo(s)": [2.22]}, "own_bonds_Å": {"C2–C6": 1.54, "C6–C7": 1.54, "C6–C11": 1.54, "Mo1–N15": 1.79, "C6–N15": 1.46, "C16–C20": 1.53, "C20–C21": 1.53, "C20–C25": 1.54, "C20–N29": 1.47, "Mo1–N34": 2.14, "C30–N34": 1.47, "N34–C35": 1.45, "Mo1–N43": 2.13, "C39–N43": 1.46, "N43–C44": 1.46}, "bader_charge_e": -1.32, "bader_charges_e": {"Mo1": 1.23, "C2": 0.03, "C6": 0.38, "C7": 0.03, "C11": 0.03, "N15": -1.03, "C16": 0.01, "C20": 0.36, "C21": 0.01, "C25": 0.02, "N29": -1.12, "C30": 0.27, "N34": -1.1, "C35": 0.26, "C39": 0.26, "N43": -1.11, "C44": 0.28}, "work_function_eV": {"the_layer_alone": 3.71, "with_it": 3.1}, "wavenumbers_cm-1": "103i 60 67 78 102 106 113 124 129 134 142 155 159 183 184 194 198 206 213 221 246 255 259 265 274 290 296 304 309 318 323 327 332 347 361 368 383 387 399 445 455 476 486 505 517 521 533 536 561 786 813 894 895 907 914 932 933 940 957 1004 1006 1009 1010 1012 1018 1025 1048 1048 1066 1088 1091 1125 1129 1151 1171 1183 1184 1185 1188 1191 1198 1331 1334 1336 1337 1342 1345 1364 1365 1369 1372 1377 1386 1402 1412 1416 1419 1421 1424 1426 1428 1431 1435 1438 1445 1447 1448 1450 1451 1455 1466 2578 2609 2755 2790 2845 2847 2877 2880 2891 2910 2936 2937 2942 2950 2963 2968 2976 2990 3000 3003 3014 3015 3025 3029 3049 3056 3058 3066 3082 3084", "to_the_nearest_spectators_Å": ["H22–H(l) 1.92", "H46–H(l) 2.02", "H18–H(l) 2.05"], "structure_Å": "Mo1 0.00 0.00 2.30; C2 -1.56 1.89 5.69; H3 -1.73 1.95 6.77; H4 -2.52 1.95 5.18; H5 -0.94 2.75 5.39; C6 -0.84 0.57 5.36; C7 0.52 0.58 6.09; H8 1.01 -0.40 6.03; H9 0.36 0.83 7.15; H10 1.19 1.34 5.66; C11 -1.67 -0.61 5.89; H12 -1.16 -1.56 5.69; H13 -2.67 -0.63 5.43; H14 -1.80 -0.51 6.98; N15 -0.63 0.42 3.92; C16 4.77 -1.54 3.43; H17 4.76 -0.45 3.49; H18 5.43 -1.85 2.60; H19 5.19 -1.92 4.37; C20 3.36 -2.09 3.20; C21 3.36 -3.61 3.43; H22 2.35 -3.96 3.65; H23 4.00 -3.87 4.28; H24 3.74 -4.13 2.53; C25 2.45 -1.48 4.28; H26 2.81 -1.80 5.27; H27 1.41 -1.80 4.17; H28 2.47 -0.38 4.26; N29 2.89 -1.78 1.85; C30 1.13 2.73 2.74; H31 1.17 2.75 3.84; H32 0.09 2.92 2.43; H33 1.77 3.54 2.34; N34 1.58 1.44 2.20; C35 2.98 1.32 2.56; H36 3.17 1.50 3.64; H37 3.56 2.13 2.03; H38 3.37 0.34 2.28; C39 0.03 -3.21 2.60; H40 1.09 -3.14 2.32; H41 -0.44 -4.12 2.11; H42 -0.06 -3.41 3.69; N43 -0.69 -2.02 2.19; C44 -2.05 -2.19 2.71; H45 -2.05 -2.24 3.82; H46 -2.69 -1.35 2.41; H47 -2.48 -3.14 2.32; Mo(s) -1.47 1.09 0.10; Mo(s) -0.67 -1.50 0.04; Mo(s) 1.20 1.15 0.03; Mo(s) 2.10 -1.45 0.21; H(l) 1.75 -5.51 2.68; H(l) -3.07 0.42 3.31; H(l) 6.57 -3.53 2.33"}}, "notes": ["In RPBE the reactant lies above the free molecule at this structure, so barriers and rates from that state mean little there."], "run_times": ["a search for a fragment's layers with the learned potential PET-MAD (226 atoms): 4,236 s on 16 vCPUs (AMD EPYC).", "anneals by molecular dynamics, and relaxations with a learned potential, and not DFT (156 atoms): 129 s on one shared H100.", "relaxations with a learned potential, and not DFT (156 atoms): 2 s on one shared H100.", "rev-vdW-DF2 relaxation of a slab in our DFT code, 4 runs (156 atoms): 178 to 287 s each on 16 vCPUs (AMD EPYC).", "a run of our DFT code that needed more memory, 2 runs (156 atoms): 284 to 711 s each on 16 vCPUs (AMD EPYC, Intel Xeon).", "rev-vdW-DF2 single point on a slab in our DFT code, with a search for lower electronic states, 3 runs (156 to 203 atoms): 275 to 373 s each on 32 vCPUs (AMD EPYC).", "a search for a fragment's poses with the learned potential PET-MAD (147 atoms): 1,526 s on 16 vCPUs (AMD EPYC).", "a search for a step's saddles with the learned potential PET-MAD, 3 runs (147 to 203 atoms): 925 to 4,183 s each on 16 vCPUs (AMD EPYC).", "a search for a fragment's poses among spectators with the learned potential PET-MAD (203 atoms): 2,500 s on 16 vCPUs (AMD EPYC).", "rev-vdW-DF2 search for a saddle and its ends in our DFT code, with the learned potential PET-MAD choosing the steps (203 atoms): 5,064 s on 16 vCPUs (Intel Xeon).", "r²SCAN+rVV10 single point on a slab in our DFT code, with a search for lower electronic states (156 atoms): 399 s on 16 vCPUs (AMD EPYC).", "optB88-vdW single point on a slab in our DFT code, with a search for lower electronic states (156 atoms): 196 s on 16 vCPUs (AMD EPYC).", "RPBE single point on a slab in our DFT code, with a search for lower electronic states (156 atoms): 114 s on 16 vCPUs (AMD EPYC).", "rev-vdW-DF2 single point on a slab in our DFT code, with a search for lower electronic states (156 atoms): 71 s on 16 vCPUs (AMD EPYC).", "r²SCAN+rVV10 single point on a slab in our DFT code, with a search for lower electronic states (203 atoms): 339 s on 32 vCPUs (Intel Xeon).", "optB88-vdW single point on a slab in our DFT code, with a search for lower electronic states (203 atoms): 211 s on 32 vCPUs (Intel Xeon).", "RPBE single point on a slab in our DFT code, with a search for lower electronic states (203 atoms): 68 s on 32 vCPUs (AMD EPYC).", "rev-vdW-DF2 force constants of an adsorbate by finite differences in our DFT code, 8 runs (203 atoms): 1,363 to 6,033 s each on 16 vCPUs (AMD EPYC, Intel Xeon)."]}